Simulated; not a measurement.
{"material": "amorphous La₀.₉Nb₀.₁O₁.₆ on GaN", "family": "amorphous insulators on GaN and silicon carbide", "design": {"channel": "GaN", "host": "La", "guest": "Nb", "share": 0.1, "nitrogen": 0}, "what": "one periodic stack of partly crystallised La₀.₉Nb₀.₁O₁.₆ and GaN(0001), with two interfaces", "formula": "Ga120La34Nb4H18N120O70", "method": "Quenched from the melt with the learned potential PET-MAD, and partly relaxed in r²SCAN with the channel's inner planes held. The barriers use this stack's line-up, HSE06 edges for the channel, and dielectric-dependent PBE0 edges for the vibrating glass. The channel is two mirrored halves, whose backs are capped with hydrogen and face each other across a gap.", "check_against_measurements": {"summary": "Barriers for holes were compared with 18 photoemission values from three groups, mostly of simple oxides on GaN. A change of insulator within one group's values was 0.63 eV off, against 1.03 eV for predicting no change, but among the metal oxides alone it was hardly better than predicting no change. Barriers for electrons failed the same check (1.6 eV off, no better than no change), and oxynitrides, the interface's own dipole and the other properties are unchecked.", "properties": {"barrier for holes": {"bar": "missed, with an error in a change of 0.63 eV, where 0.5 was allowed and predicting no change gives 1.03", "least_change_taken_as_resolved": "0.65 eV"}}, "failed": {"barrier for electrons": "an error in a change of 1.63 eV, against a bar of 0.50 and 1.60 for predicting no change"}}, "known_limit": "Against 12 measured cases on GaN and SiC, ten of this method's conduction edges were within about 0.8 eV, as often high as low. MgO's was about 3 eV too low, and that of an oxide of Al and Ti 1.5 eV too high. So a change in the barrier for electrons between insulators was no better than predicting none.", "caveats": ["By our own rule, a cell is partly crystallised if its cations' strongest Bragg peak is over half a perfect crystal's. Glassy ones have 0.15 to 0.4 of it, and some lie between.", "The hybrid's gaps of these glasses can miss those of real films by about 2 eV either way. Silica's is 9.9 eV against a measured 8.9 (Afanas'ev and Stesmans, 2000), and MgO's barriers on GaN are 2.3 eV for holes and 0.1 for electrons, against a measured 1.2 and 2.8 (Supardan and colleagues, 2019)."], "against_photoemission": "This very pair wasn't compared. In the check's La₂O₃ on GaN, the barrier for holes is 0.97 eV below one group's measured value. This design may miss by another amount.", "quench_ps": 13.8, "partly_crystallised": true, "strongest_bragg_peak_of_the_cations": 0.762, "barriers_ev": {"electrons": 2.009, "holes": -0.067}, "r2scan_gap_at_one_k_point_ev": 1.794, "largest_force_left_ev_angstrom": 0.206, "structure_from_learned_potential": {"lattice_angstrom": [[9.567, 5.524, 0.0], [-9.567, 5.524, 0.0], [0.0, 0.0, 48.624]], "sites_fractional": [["Ga", 0.004, 0.5047, 0.5785], ["Ga", 0.1725, 0.8386, 0.5652], ["Ga", 0.0028, 0.0038, 0.5698], ["Ga", 0.1566, 0.3245, 0.5816], ["Ga", 0.3381, 0.6673, 0.5718], ["Ga", 0.3365, 0.1698, 0.58], ["Ga", 0.509, 0.4961, 0.5807], ["Ga", 0.6689, 0.8272, 0.5774], ["Ga", 0.4884, 0.9889, 0.5777], ["Ga", 0.6778, 0.334, 0.5788], ["Ga", 0.8424, 0.6684, 0.5791], ["Ga", 0.8224, 0.1562, 0.5807], ["N", 0.1716, 0.6688, 0.5624], ["N", 0.3359, 0.008, 0.5623], ["N", 0.1713, 0.17, 0.5642], ["N", 0.3325, 0.4941, 0.5678], ["N", 0.5048, 0.8315, 0.5629], ["N", 0.5051, 0.3307, 0.5653], ["N", 0.672, 0.6627, 0.5646], ["N", 0.8327, 0.9976, 0.5642], ["N", 0.6589, 0.1568, 0.565], ["N", 0.8403, 0.5043, 0.5641], ["N", 0.0025, 0.8359, 0.5623], ["N", 0.9936, 0.3298, 0.5661], ["Ga", 0.1658, 0.6631, 0.5215], ["Ga", 0.3382, 0.0058, 0.5221], ["Ga", 0.17, 0.1695, 0.5234], ["Ga", 0.3337, 0.4967, 0.5245], ["Ga", 0.502, 0.8347, 0.5228], ["Ga", 0.5018, 0.3334, 0.5249], ["Ga", 0.6668, 0.6652, 0.5244], ["Ga", 0.831, 0.0005, 0.5232], ["Ga", 0.6664, 0.1663, 0.5247], ["Ga", 0.8336, 0.5001, 0.5241], ["Ga", 0.9965, 0.8319, 0.5213], ["Ga", 0.9985, 0.3319, 0.5252], ["N", 0.0, 0.5, 0.5105], ["N", 0.1667, 0.8333, 0.5105], ["N", 0.0, 0.0, 0.5105], ["N", 0.1667, 0.3333, 0.5105], ["N", 0.3333, 0.6667, 0.5105], ["N", 0.3333, 0.1667, 0.5105], ["N", 0.5, 0.5, 0.5105], ["N", 0.6667, 0.8333, 0.5105], ["N", 0.5, 0.0, 0.5105], ["N", 0.6667, 0.3333, 0.5105], ["N", 0.8333, 0.6667, 0.5105], ["N", 0.8333, 0.1667, 0.5105], ["Ga", 0.0, 0.5, 0.4702], ["Ga", 0.1667, 0.8333, 0.4702], ["Ga", 0.0, 0.0, 0.4702], ["Ga", 0.1667, 0.3333, 0.4702], ["Ga", 0.3333, 0.6667, 0.4702], ["Ga", 0.3333, 0.1667, 0.4702], ["Ga", 0.5, 0.5, 0.4702], ["Ga", 0.6667, 0.8333, 0.4702], ["Ga", 0.5, 0.0, 0.4702], ["Ga", 0.6667, 0.3333, 0.4702], ["Ga", 0.8333, 0.6667, 0.4702], ["Ga", 0.8333, 0.1667, 0.4702], ["N", 0.1667, 0.6667, 0.457], ["N", 0.3333, 1.0, 0.457], ["N", 0.1667, 0.1667, 0.457], ["N", 0.3333, 0.5, 0.457], ["N", 0.5, 0.8333, 0.457], ["N", 0.5, 0.3333, 0.457], ["N", 0.6667, 0.6667, 0.457], ["N", 0.8333, 1.0, 0.457], ["N", 0.6667, 0.1667, 0.457], ["N", 0.8333, 0.5, 0.457], ["N", 0.0, 0.8333, 0.457], ["N", 1.0, 0.3333, 0.457], ["Ga", 0.1667, 0.6667, 0.4168], ["Ga", 0.3333, 1.0, 0.4168], ["Ga", 0.1667, 0.1667, 0.4168], ["Ga", 0.3333, 0.5, 0.4168], ["Ga", 0.5, 0.8333, 0.4168], ["Ga", 0.5, 0.3333, 0.4168], ["Ga", 0.6667, 0.6667, 0.4168], ["Ga", 0.8333, 1.0, 0.4168], ["Ga", 0.6667, 0.1667, 0.4168], ["Ga", 0.8333, 0.5, 0.4168], ["Ga", 0.0, 0.8333, 0.4168], ["Ga", 1.0, 0.3333, 0.4168], ["N", 0.0, 0.5, 0.4036], ["N", 0.1667, 0.8333, 0.4036], ["N", 0.0, 0.0, 0.4036], ["N", 0.1667, 0.3333, 0.4036], ["N", 0.3333, 0.6667, 0.4036], ["N", 0.3333, 0.1667, 0.4036], ["N", 0.5, 0.5, 0.4036], ["N", 0.6667, 0.8333, 0.4036], ["N", 0.5, 0.0, 0.4036], ["N", 0.6667, 0.3333, 0.4036], ["N", 0.8333, 0.6667, 0.4036], ["N", 0.8333, 0.1667, 0.4036], ["Ga", 0.0, 0.5, 0.3634], ["Ga", 0.1667, 0.8333, 0.3634], ["Ga", 0.0, 0.0, 0.3634], ["Ga", 0.1667, 0.3333, 0.3634], ["Ga", 0.3333, 0.6667, 0.3634], ["Ga", 0.3333, 0.1667, 0.3634], ["Ga", 0.5, 0.5, 0.3634], ["Ga", 0.6667, 0.8333, 0.3634], ["Ga", 0.5, 0.0, 0.3634], ["Ga", 0.6667, 0.3333, 0.3634], ["Ga", 0.8333, 0.6667, 0.3634], ["Ga", 0.8333, 0.1667, 0.3634], ["N", 0.1667, 0.6667, 0.3502], ["N", 0.3333, 1.0, 0.3502], ["N", 0.1667, 0.1667, 0.3502], ["N", 0.3333, 0.5, 0.3502], ["N", 0.5, 0.8333, 0.3502], ["N", 0.5, 0.3333, 0.3502], ["N", 0.6667, 0.6667, 0.3502], ["N", 0.8333, 1.0, 0.3502], ["N", 0.6667, 0.1667, 0.3502], ["N", 0.8333, 0.5, 0.3502], ["N", 0.0, 0.8333, 0.3502], ["N", 1.0, 0.3333, 0.3502], ["H", 0.3333, 1.0, 0.3292], ["H", 0.1667, 0.1667, 0.3292], ["H", 0.3333, 0.5, 0.3292], ["H", 0.5, 0.8333, 0.3292], ["H", 0.6667, 0.6667, 0.3292], ["H", 0.6667, 0.1667, 0.3292], ["H", 0.8333, 0.5, 0.3292], ["H", 0.0, 0.8333, 0.3292], ["H", 1.0, 0.3333, 0.3292], ["Ga", 0.9988, 0.5008, 0.9967], ["Ga", 0.1701, 0.8369, 0.9976], ["Ga", 0.9974, 0.995, 0.9986], ["Ga", 0.1662, 0.3297, 0.9981], ["Ga", 0.3323, 0.6669, 0.9979], ["Ga", 0.3331, 0.1683, 0.01], ["Ga", 0.4976, 0.5031, 0.0084], ["Ga", 0.6696, 0.8409, 0.9973], ["Ga", 0.5041, 0.0028, 0.0078], ["Ga", 0.6607, 0.3311, 0.9985], ["Ga", 0.8315, 0.6627, 0.9968], ["Ga", 0.8327, 0.1672, 0.9976], ["N", 0.1667, 0.6685, 0.0115], ["N", 0.3354, 0.0013, 0.0144], ["N", 0.1635, 0.1635, 0.0138], ["N", 0.3289, 0.4997, 0.0135], ["N", 0.5, 0.8329, 0.0128], ["N", 0.4996, 0.3366, 0.0151], ["N", 0.6673, 0.6704, 0.012], ["N", 0.8346, 0.002, 0.0124], ["N", 0.6689, 0.1702, 0.0139], ["N", 0.8298, 0.4968, 0.0117], ["N", 0.9991, 0.8288, 0.0119], ["N", 0.0011, 0.3341, 0.0113], ["Ga", 0.1657, 0.6662, 0.0522], ["Ga", 0.3316, 0.9969, 0.0555], ["Ga", 0.1625, 0.1663, 0.0544], ["Ga", 0.3299, 0.4997, 0.0541], ["Ga", 0.5002, 0.8305, 0.0538], ["Ga", 0.5028, 0.3346, 0.0559], ["Ga", 0.6706, 0.6703, 0.0536], ["Ga", 0.8336, 0.0009, 0.0526], ["Ga", 0.67, 0.1694, 0.0542], ["Ga", 0.8344, 0.5006, 0.0522], ["Ga", 0.9998, 0.8325, 0.0523], ["Ga", 0.9996, 0.334, 0.0521], ["N", 0.0, 0.5, 0.0666], ["N", 0.1667, 0.8333, 0.0666], ["N", 0.0, 0.0, 0.0666], ["N", 0.1667, 0.3333, 0.0666], ["N", 0.3333, 0.6667, 0.0666], ["N", 0.3333, 0.1667, 0.0666], ["N", 0.5, 0.5, 0.0666], ["N", 0.6667, 0.8333, 0.0666], ["N", 0.5, 0.0, 0.0666], ["N", 0.6667, 0.3333, 0.0666], ["N", 0.8333, 0.6667, 0.0666], ["N", 0.8333, 0.1667, 0.0666], ["Ga", 0.0, 0.5, 0.1068], ["Ga", 0.1667, 0.8333, 0.1068], ["Ga", 0.0, 0.0, 0.1068], ["Ga", 0.1667, 0.3333, 0.1068], ["Ga", 0.3333, 0.6667, 0.1068], ["Ga", 0.3333, 0.1667, 0.1068], ["Ga", 0.5, 0.5, 0.1068], ["Ga", 0.6667, 0.8333, 0.1068], ["Ga", 0.5, 0.0, 0.1068], ["Ga", 0.6667, 0.3333, 0.1068], ["Ga", 0.8333, 0.6667, 0.1068], ["Ga", 0.8333, 0.1667, 0.1068], ["N", 0.1667, 0.6667, 0.12], ["N", 0.3333, 1.0, 0.12], ["N", 0.1667, 0.1667, 0.12], ["N", 0.3333, 0.5, 0.12], ["N", 0.5, 0.8333, 0.12], ["N", 0.5, 0.3333, 0.12], ["N", 0.6667, 0.6667, 0.12], ["N", 0.8333, 1.0, 0.12], ["N", 0.6667, 0.1667, 0.12], ["N", 0.8333, 0.5, 0.12], ["N", 0.0, 0.8333, 0.12], ["N", 1.0, 0.3333, 0.12], ["Ga", 0.1667, 0.6667, 0.1602], ["Ga", 0.3333, 1.0, 0.1602], ["Ga", 0.1667, 0.1667, 0.1602], ["Ga", 0.3333, 0.5, 0.1602], ["Ga", 0.5, 0.8333, 0.1602], ["Ga", 0.5, 0.3333, 0.1602], ["Ga", 0.6667, 0.6667, 0.1602], ["Ga", 0.8333, 1.0, 0.1602], ["Ga", 0.6667, 0.1667, 0.1602], ["Ga", 0.8333, 0.5, 0.1602], ["Ga", 0.0, 0.8333, 0.1602], ["Ga", 1.0, 0.3333, 0.1602], ["N", 0.0, 0.5, 0.1734], ["N", 0.1667, 0.8333, 0.1734], ["N", 0.0, 0.0, 0.1734], ["N", 0.1667, 0.3333, 0.1734], ["N", 0.3333, 0.6667, 0.1734], ["N", 0.3333, 0.1667, 0.1734], ["N", 0.5, 0.5, 0.1734], ["N", 0.6667, 0.8333, 0.1734], ["N", 0.5, 0.0, 0.1734], ["N", 0.6667, 0.3333, 0.1734], ["N", 0.8333, 0.6667, 0.1734], ["N", 0.8333, 0.1667, 0.1734], ["Ga", 0.0, 0.5, 0.2137], ["Ga", 0.1667, 0.8333, 0.2137], ["Ga", 0.0, 0.0, 0.2137], ["Ga", 0.1667, 0.3333, 0.2137], ["Ga", 0.3333, 0.6667, 0.2137], ["Ga", 0.3333, 0.1667, 0.2137], ["Ga", 0.5, 0.5, 0.2137], ["Ga", 0.6667, 0.8333, 0.2137], ["Ga", 0.5, 0.0, 0.2137], ["Ga", 0.6667, 0.3333, 0.2137], ["Ga", 0.8333, 0.6667, 0.2137], ["Ga", 0.8333, 0.1667, 0.2137], ["N", 0.1667, 0.6667, 0.2268], ["N", 0.3333, 1.0, 0.2268], ["N", 0.1667, 0.1667, 0.2268], ["N", 0.3333, 0.5, 0.2268], ["N", 0.5, 0.8333, 0.2268], ["N", 0.5, 0.3333, 0.2268], ["N", 0.6667, 0.6667, 0.2268], ["N", 0.8333, 1.0, 0.2268], ["N", 0.6667, 0.1667, 0.2268], ["N", 0.8333, 0.5, 0.2268], ["N", 0.0, 0.8333, 0.2268], ["N", 1.0, 0.3333, 0.2268], ["H", 0.3333, 1.0, 0.2478], ["H", 0.1667, 0.1667, 0.2478], ["H", 0.3333, 0.5, 0.2478], ["H", 0.5, 0.8333, 0.2478], ["H", 0.6667, 0.6667, 0.2478], ["H", 0.6667, 0.1667, 0.2478], ["H", 0.8333, 0.5, 0.2478], ["H", 0.0, 0.8333, 0.2478], ["H", 1.0, 0.3333, 0.2478], ["O", 0.4974, 0.6891, 0.6673], ["O", 0.1925, 0.7022, 0.9125], ["O", 0.2214, 0.4617, 0.8812], ["La", 0.5459, 0.2874, 0.6442], ["O", 0.3902, 0.7308, 0.836], ["O", 0.7889, 0.1215, 0.6176], ["O", 0.0999, 0.1749, 0.7595], ["O", 0.8126, 0.652, 0.9592], ["O", 0.3779, 0.5225, 0.71], ["O", 0.683, 0.3441, 0.8905], ["La", 0.3375, 0.9876, 0.6935], ["La", 0.4778, 0.3628, 0.7194], ["O", 0.067, 0.1666, 0.6991], ["O", 0.5793, 0.2189, 0.7282], ["La", 0.1658, 0.6739, 0.8649], ["O", 0.9559, 0.4855, 0.8502], ["La", 0.6324, 0.2547, 0.7763], ["La", 0.5785, 0.9255, 0.6438], ["O", 0.3285, 0.1596, 0.6175], ["O", 0.776, 0.4766, 0.7962], ["O", 0.7121, 0.9567, 0.6832], ["O", 0.1508, 0.8743, 0.7268], ["La", 0.0108, 0.9358, 0.8656], ["O", 0.7663, 0.8062, 0.9076], ["La", 0.0054, 0.9682, 0.7251], ["La", 0.8485, 0.5586, 0.7021], ["O", 0.6944, 0.554, 0.7335], ["O", 0.8053, 0.1613, 0.9606], ["O", 0.4027, 0.7807, 0.7828], ["La", 0.4087, 0.8658, 0.928], ["O", 0.5566, 0.5639, 0.8688], ["O", 0.751, 0.984, 0.7408], ["La", 0.2214, 0.7357, 0.7509], ["O", 0.6712, 0.8489, 0.96], ["O", 0.4854, 0.3461, 0.7693], ["La", 0.7279, 0.1524, 0.7055], ["O", 0.9652, 0.7049, 0.8848], ["O", 0.5745, 0.7234, 0.7564], ["La", 0.9065, 0.0856, 0.7873], ["O", 0.8691, 0.0386, 0.8741], ["La", 0.6206, 0.8241, 0.871], ["O", 0.4451, 0.522, 0.8062], ["La", 0.4858, 0.1518, 0.8756], ["O", 0.4611, 0.8962, 0.7301], ["La", 0.3094, 0.2231, 0.8039], ["Nb", 0.3758, 0.4317, 0.8794], ["La", 0.9795, 0.2786, 0.8625], ["O", 0.2133, 0.8948, 0.8482], ["O", 0.8914, 0.2286, 0.8179], ["La", 0.7085, 0.6709, 0.6418], ["O", 0.3879, 0.0682, 0.917], ["O", 0.6286, 0.0295, 0.7863], ["La", 0.7837, 0.3324, 0.9338], ["O", 0.2143, 0.8854, 0.9613], ["O", 0.8623, 0.3614, 0.6827], ["La", 0.0157, 0.7671, 0.9312], ["O", 0.1612, 0.9433, 0.6616], ["O", 0.107, 0.2676, 0.6171], ["O", 0.0607, 0.5512, 0.6146], ["O", 0.2084, 0.5178, 0.7719], ["La", 0.6038, 0.6479, 0.9352], ["La", 0.2587, 0.141, 0.9404], ["La", 0.1718, 0.1693, 0.6546], ["O", 0.1761, 0.4671, 0.8261], ["Nb", 0.3268, 0.5929, 0.8055], ["O", 0.1756, 0.5927, 0.7118], ["O", 0.1281, 0.6964, 0.7965], ["O", 0.472, 0.7063, 0.907], ["O", 0.9008, 0.7149, 0.615], ["O", 0.3968, 0.9004, 0.6103], ["La", 0.7818, 0.5416, 0.8584], ["O", 0.3499, 0.6633, 0.961], ["La", 0.978, 0.449, 0.7985], ["O", 0.8884, 0.8457, 0.7684], ["La", 0.393, 0.9408, 0.8161], ["O", 0.731, 0.3451, 0.615], ["O", 0.1859, 0.444, 0.664], ["La", 0.6443, 0.7494, 0.7069], ["O", 0.6052, 0.2963, 0.9633], ["Nb", 0.3043, 0.6001, 0.6824], ["O", 0.6568, 0.8083, 0.6144], ["O", 0.8481, 0.7653, 0.6924], ["La", 0.8778, 0.0361, 0.929], ["La", 0.6714, 0.6024, 0.7798], ["O", 0.0875, 0.0102, 0.9104], ["O", 0.5532, 0.0977, 0.6695], ["La", 0.9415, 0.3397, 0.6384], ["La", 0.0386, 0.8469, 0.8012], ["O", 0.0701, 0.0654, 0.8187], ["O", 0.5444, 0.4851, 0.6172], ["O", 0.0179, 0.0008, 0.9616], ["O", 0.9955, 0.5027, 0.9586], ["O", 0.8494, 0.7527, 0.8347], ["O", 0.9567, 0.2909, 0.9112], ["O", 0.328, 0.2705, 0.8597], ["O", 0.3871, 0.3874, 0.9156], ["O", 0.1953, 0.3201, 0.9616], ["La", 0.1756, 0.4808, 0.9319], ["La", 0.1088, 0.3527, 0.7314], ["O", 0.3031, 0.7715, 0.667], ["O", 0.4981, 0.1852, 0.8219], ["O", 0.9, 0.3071, 0.7545], ["O", 0.5352, 0.9716, 0.8831], ["Nb", 0.573, 0.8919, 0.7585], ["La", 0.1675, 0.7949, 0.6313], ["O", 0.3649, 0.2128, 0.6816], ["O", 0.2742, 0.0079, 0.7873], ["O", 0.6523, 0.4784, 0.6768]]}, "structure_after_r2scan": {"lattice_angstrom": [[9.567, 5.524, 0.0], [-9.567, 5.524, 0.0], [0.0, 0.0, 48.624]], "sites_fractional": [["Ga", 0.0024, 0.5031, 0.5782], ["Ga", 0.1732, 0.8364, 0.5672], ["Ga", 0.0052, 0.0072, 0.5714], ["Ga", 0.1573, 0.327, 0.5818], ["Ga", 0.3396, 0.686, 0.5783], ["Ga", 0.3372, 0.1694, 0.58], ["Ga", 0.5048, 0.4977, 0.581], ["Ga", 0.6687, 0.8272, 0.5775], ["Ga", 0.4882, 0.9831, 0.5757], ["Ga", 0.6743, 0.334, 0.5792], ["Ga", 0.8408, 0.6678, 0.5794], ["Ga", 0.821, 0.1547, 0.5806], ["N", 0.168, 0.6661, 0.5622], ["N", 0.3362, 0.0063, 0.5623], ["N", 0.1734, 0.1722, 0.564], ["N", 0.3318, 0.504, 0.5692], ["N", 0.509, 0.8316, 0.5616], ["N", 0.5036, 0.3325, 0.5652], ["N", 0.6717, 0.6625, 0.5647], ["N", 0.8341, 0.9976, 0.5643], ["N", 0.6579, 0.1575, 0.5649], ["N", 0.838, 0.5033, 0.5642], ["N", 0.004, 0.8377, 0.5632], ["N", 0.992, 0.3285, 0.5659], ["Ga", 0.1665, 0.663, 0.5224], ["Ga", 0.3371, 0.0048, 0.5224], ["Ga", 0.17, 0.1699, 0.5237], ["Ga", 0.3335, 0.5003, 0.5262], ["Ga", 0.5012, 0.8328, 0.5228], ["Ga", 0.5015, 0.3339, 0.5252], ["Ga", 0.6666, 0.6651, 0.5248], ["Ga", 0.8312, 0.0001, 0.5237], ["Ga", 0.666, 0.1663, 0.5248], ["Ga", 0.8334, 0.5001, 0.5245], ["Ga", 0.9974, 0.8323, 0.5223], ["Ga", 0.9985, 0.3319, 0.5254], ["N", 0.0, 0.5, 0.5105], ["N", 0.1667, 0.8333, 0.5105], ["N", 0.0, 0.0, 0.5105], ["N", 0.1667, 0.3333, 0.5105], ["N", 0.3333, 0.6667, 0.5105], ["N", 0.3333, 0.1667, 0.5105], ["N", 0.5, 0.5, 0.5105], ["N", 0.6667, 0.8333, 0.5105], ["N", 0.5, 0.0, 0.5105], ["N", 0.6667, 0.3333, 0.5105], ["N", 0.8333, 0.6667, 0.5105], ["N", 0.8333, 0.1667, 0.5105], ["Ga", 0.0, 0.5, 0.4702], ["Ga", 0.1667, 0.8333, 0.4702], ["Ga", 0.0, 0.0, 0.4702], ["Ga", 0.1667, 0.3333, 0.4702], ["Ga", 0.3333, 0.6667, 0.4702], ["Ga", 0.3333, 0.1667, 0.4702], ["Ga", 0.5, 0.5, 0.4702], ["Ga", 0.6667, 0.8333, 0.4702], ["Ga", 0.5, 0.0, 0.4702], ["Ga", 0.6667, 0.3333, 0.4702], ["Ga", 0.8333, 0.6667, 0.4702], ["Ga", 0.8333, 0.1667, 0.4702], ["N", 0.1667, 0.6667, 0.457], ["N", 0.3333, 1.0, 0.457], ["N", 0.1667, 0.1667, 0.457], ["N", 0.3333, 0.5, 0.457], ["N", 0.5, 0.8333, 0.457], ["N", 0.5, 0.3333, 0.457], ["N", 0.6667, 0.6667, 0.457], ["N", 0.8333, 1.0, 0.457], ["N", 0.6667, 0.1667, 0.457], ["N", 0.8333, 0.5, 0.457], ["N", 0.0, 0.8333, 0.457], ["N", 1.0, 0.3333, 0.457], ["Ga", 0.1667, 0.6667, 0.4168], ["Ga", 0.3333, 1.0, 0.4168], ["Ga", 0.1667, 0.1667, 0.4168], ["Ga", 0.3333, 0.5, 0.4168], ["Ga", 0.5, 0.8333, 0.4168], ["Ga", 0.5, 0.3333, 0.4168], ["Ga", 0.6667, 0.6667, 0.4168], ["Ga", 0.8333, 1.0, 0.4168], ["Ga", 0.6667, 0.1667, 0.4168], ["Ga", 0.8333, 0.5, 0.4168], ["Ga", 0.0, 0.8333, 0.4168], ["Ga", 1.0, 0.3333, 0.4168], ["N", 0.0, 0.5, 0.4036], ["N", 0.1667, 0.8333, 0.4036], ["N", 0.0, 0.0, 0.4036], ["N", 0.1667, 0.3333, 0.4036], ["N", 0.3333, 0.6667, 0.4036], ["N", 0.3333, 0.1667, 0.4036], ["N", 0.5, 0.5, 0.4036], ["N", 0.6667, 0.8333, 0.4036], ["N", 0.5, 0.0, 0.4036], ["N", 0.6667, 0.3333, 0.4036], ["N", 0.8333, 0.6667, 0.4036], ["N", 0.8333, 0.1667, 0.4036], ["Ga", 0.0, 0.5, 0.3634], ["Ga", 0.1667, 0.8333, 0.3634], ["Ga", 0.0, 0.0, 0.3634], ["Ga", 0.1667, 0.3333, 0.3634], ["Ga", 0.3333, 0.6667, 0.3634], ["Ga", 0.3333, 0.1667, 0.3634], ["Ga", 0.5, 0.5, 0.3634], ["Ga", 0.6667, 0.8333, 0.3634], ["Ga", 0.5, 0.0, 0.3634], ["Ga", 0.6667, 0.3333, 0.3634], ["Ga", 0.8333, 0.6667, 0.3634], ["Ga", 0.8333, 0.1667, 0.3634], ["N", 0.1667, 0.6667, 0.3502], ["N", 0.3333, 1.0, 0.3502], ["N", 0.1667, 0.1667, 0.3502], ["N", 0.3333, 0.5, 0.3502], ["N", 0.5, 0.8333, 0.3502], ["N", 0.5, 0.3333, 0.3502], ["N", 0.6667, 0.6667, 0.3502], ["N", 0.8333, 1.0, 0.3502], ["N", 0.6667, 0.1667, 0.3502], ["N", 0.8333, 0.5, 0.3502], ["N", 0.0, 0.8333, 0.3502], ["N", 1.0, 0.3333, 0.3502], ["H", 0.3333, 1.0, 0.3292], ["H", 0.1667, 0.1667, 0.3292], ["H", 0.3333, 0.5, 0.3292], ["H", 0.5, 0.8333, 0.3292], ["H", 0.6667, 0.6667, 0.3292], ["H", 0.6667, 0.1667, 0.3292], ["H", 0.8333, 0.5, 0.3292], ["H", 0.0, 0.8333, 0.3292], ["H", 1.0, 0.3333, 0.3292], ["Ga", 0.9958, 0.4983, 0.9965], ["Ga", 0.1668, 0.8352, 0.9968], ["Ga", 0.9963, 0.9944, 0.9978], ["Ga", 0.1641, 0.3289, 0.998], ["Ga", 0.3298, 0.6664, 0.9972], ["Ga", 0.3339, 0.1677, 0.0084], ["Ga", 0.4969, 0.503, 0.0074], ["Ga", 0.6691, 0.8398, 0.997], ["Ga", 0.504, 0.0035, 0.0066], ["Ga", 0.6598, 0.3302, 0.9984], ["Ga", 0.8286, 0.6603, 0.9966], ["Ga", 0.8304, 0.1661, 0.9969], ["N", 0.164, 0.6673, 0.0115], ["N", 0.3342, 0.0, 0.0141], ["N", 0.1639, 0.1627, 0.0135], ["N", 0.3283, 0.4998, 0.0132], ["N", 0.4988, 0.8327, 0.0125], ["N", 0.4988, 0.3368, 0.015], ["N", 0.6663, 0.6699, 0.0123], ["N", 0.8341, 0.0019, 0.0123], ["N", 0.6682, 0.1698, 0.0141], ["N", 0.8283, 0.4958, 0.012], ["N", 0.9968, 0.828, 0.0117], ["N", 0.999, 0.3324, 0.0115], ["Ga", 0.1652, 0.6661, 0.0517], ["Ga", 0.3317, 0.9971, 0.0549], ["Ga", 0.1629, 0.166, 0.0538], ["Ga", 0.33, 0.4999, 0.0536], ["Ga", 0.5, 0.8308, 0.0532], ["Ga", 0.5024, 0.3345, 0.0553], ["Ga", 0.6702, 0.6701, 0.0532], ["Ga", 0.8337, 0.001, 0.0522], ["Ga", 0.6697, 0.169, 0.0539], ["Ga", 0.834, 0.5004, 0.052], ["Ga", 0.9994, 0.8323, 0.0519], ["Ga", 0.999, 0.3336, 0.0518], ["N", 0.0, 0.5, 0.0666], ["N", 0.1667, 0.8333, 0.0666], ["N", 0.0, 0.0, 0.0666], ["N", 0.1667, 0.3333, 0.0666], ["N", 0.3333, 0.6667, 0.0666], ["N", 0.3333, 0.1667, 0.0666], ["N", 0.5, 0.5, 0.0666], ["N", 0.6667, 0.8333, 0.0666], ["N", 0.5, 0.0, 0.0666], ["N", 0.6667, 0.3333, 0.0666], ["N", 0.8333, 0.6667, 0.0666], ["N", 0.8333, 0.1667, 0.0666], ["Ga", 0.0, 0.5, 0.1068], ["Ga", 0.1667, 0.8333, 0.1068], ["Ga", 0.0, 0.0, 0.1068], ["Ga", 0.1667, 0.3333, 0.1068], ["Ga", 0.3333, 0.6667, 0.1068], ["Ga", 0.3333, 0.1667, 0.1068], ["Ga", 0.5, 0.5, 0.1068], ["Ga", 0.6667, 0.8333, 0.1068], ["Ga", 0.5, 0.0, 0.1068], ["Ga", 0.6667, 0.3333, 0.1068], ["Ga", 0.8333, 0.6667, 0.1068], ["Ga", 0.8333, 0.1667, 0.1068], ["N", 0.1667, 0.6667, 0.12], ["N", 0.3333, 1.0, 0.12], ["N", 0.1667, 0.1667, 0.12], ["N", 0.3333, 0.5, 0.12], ["N", 0.5, 0.8333, 0.12], ["N", 0.5, 0.3333, 0.12], ["N", 0.6667, 0.6667, 0.12], ["N", 0.8333, 1.0, 0.12], ["N", 0.6667, 0.1667, 0.12], ["N", 0.8333, 0.5, 0.12], ["N", 0.0, 0.8333, 0.12], ["N", 1.0, 0.3333, 0.12], ["Ga", 0.1667, 0.6667, 0.1602], ["Ga", 0.3333, 1.0, 0.1602], ["Ga", 0.1667, 0.1667, 0.1602], ["Ga", 0.3333, 0.5, 0.1602], ["Ga", 0.5, 0.8333, 0.1602], ["Ga", 0.5, 0.3333, 0.1602], ["Ga", 0.6667, 0.6667, 0.1602], ["Ga", 0.8333, 1.0, 0.1602], ["Ga", 0.6667, 0.1667, 0.1602], ["Ga", 0.8333, 0.5, 0.1602], ["Ga", 0.0, 0.8333, 0.1602], ["Ga", 1.0, 0.3333, 0.1602], ["N", 0.0, 0.5, 0.1734], ["N", 0.1667, 0.8333, 0.1734], ["N", 0.0, 0.0, 0.1734], ["N", 0.1667, 0.3333, 0.1734], ["N", 0.3333, 0.6667, 0.1734], ["N", 0.3333, 0.1667, 0.1734], ["N", 0.5, 0.5, 0.1734], ["N", 0.6667, 0.8333, 0.1734], ["N", 0.5, 0.0, 0.1734], ["N", 0.6667, 0.3333, 0.1734], ["N", 0.8333, 0.6667, 0.1734], ["N", 0.8333, 0.1667, 0.1734], ["Ga", 0.0, 0.5, 0.2137], ["Ga", 0.1667, 0.8333, 0.2137], ["Ga", 0.0, 0.0, 0.2137], ["Ga", 0.1667, 0.3333, 0.2137], ["Ga", 0.3333, 0.6667, 0.2137], ["Ga", 0.3333, 0.1667, 0.2137], ["Ga", 0.5, 0.5, 0.2137], ["Ga", 0.6667, 0.8333, 0.2137], ["Ga", 0.5, 0.0, 0.2137], ["Ga", 0.6667, 0.3333, 0.2137], ["Ga", 0.8333, 0.6667, 0.2137], ["Ga", 0.8333, 0.1667, 0.2137], ["N", 0.1667, 0.6667, 0.2268], ["N", 0.3333, 1.0, 0.2268], ["N", 0.1667, 0.1667, 0.2268], ["N", 0.3333, 0.5, 0.2268], ["N", 0.5, 0.8333, 0.2268], ["N", 0.5, 0.3333, 0.2268], ["N", 0.6667, 0.6667, 0.2268], ["N", 0.8333, 1.0, 0.2268], ["N", 0.6667, 0.1667, 0.2268], ["N", 0.8333, 0.5, 0.2268], ["N", 0.0, 0.8333, 0.2268], ["N", 1.0, 0.3333, 0.2268], ["H", 0.3333, 1.0, 0.2478], ["H", 0.1667, 0.1667, 0.2478], ["H", 0.3333, 0.5, 0.2478], ["H", 0.5, 0.8333, 0.2478], ["H", 0.6667, 0.6667, 0.2478], ["H", 0.6667, 0.1667, 0.2478], ["H", 0.8333, 0.5, 0.2478], ["H", 0.0, 0.8333, 0.2478], ["H", 1.0, 0.3333, 0.2478], ["O", 0.483, 0.6829, 0.6674], ["O", 0.1773, 0.6974, 0.9126], ["O", 0.2139, 0.4702, 0.8809], ["La", 0.5388, 0.2839, 0.6458], ["O", 0.367, 0.7136, 0.8352], ["O", 0.7772, 0.1161, 0.617], ["O", 0.0845, 0.1623, 0.7583], ["O", 0.8033, 0.6416, 0.9595], ["O", 0.3595, 0.5139, 0.71], ["O", 0.6722, 0.3451, 0.8897], ["La", 0.3268, 0.9838, 0.6948], ["La", 0.4726, 0.3599, 0.7202], ["O", 0.0476, 0.1572, 0.6974], ["O", 0.5531, 0.1975, 0.7283], ["La", 0.147, 0.6703, 0.8645], ["O", 0.9449, 0.4736, 0.8493], ["La", 0.6068, 0.2425, 0.7781], ["La", 0.559, 0.9114, 0.6447], ["O", 0.3289, 0.1459, 0.617], ["O", 0.7546, 0.4623, 0.7997], ["O", 0.6934, 0.9496, 0.6825], ["O", 0.1265, 0.8547, 0.726], ["La", 0.9814, 0.9202, 0.8641], ["O", 0.7996, 0.8015, 0.9106], ["La", 0.989, 0.9578, 0.7244], ["La", 0.8443, 0.5603, 0.7022], ["O", 0.6943, 0.544, 0.7354], ["O", 0.7936, 0.1554, 0.9605], ["O", 0.3803, 0.7693, 0.7828], ["La", 0.386, 0.8634, 0.928], ["O", 0.5459, 0.574, 0.8708], ["O", 0.7272, 0.9741, 0.74], ["La", 0.2007, 0.7192, 0.7497], ["O", 0.6707, 0.8447, 0.9601], ["O", 0.4694, 0.34, 0.7696], ["La", 0.7125, 0.1447, 0.7064], ["O", 0.9519, 0.6959, 0.8827], ["O", 0.5576, 0.7132, 0.7569], ["La", 0.8838, 0.0794, 0.7849], ["O", 0.8334, 0.0244, 0.8748], ["La", 0.5942, 0.8304, 0.8661], ["O", 0.4363, 0.5193, 0.8062], ["La", 0.4691, 0.159, 0.8735], ["O", 0.4378, 0.8757, 0.729], ["La", 0.2896, 0.2202, 0.8043], ["Nb", 0.3643, 0.4353, 0.8787], ["La", 0.9669, 0.2684, 0.8603], ["O", 0.177, 0.8804, 0.8446], ["O", 0.866, 0.2161, 0.8179], ["La", 0.6974, 0.6671, 0.6426], ["O", 0.3894, 0.0743, 0.9174], ["O", 0.6074, 0.0163, 0.7867], ["La", 0.7727, 0.329, 0.9326], ["O", 0.207, 0.8859, 0.9609], ["O", 0.8425, 0.356, 0.6818], ["La", 0.9948, 0.7699, 0.9292], ["O", 0.1457, 0.9377, 0.6623], ["O", 0.0955, 0.2524, 0.6159], ["O", 0.0469, 0.5421, 0.6148], ["O", 0.1921, 0.5056, 0.7706], ["La", 0.6054, 0.6528, 0.9321], ["La", 0.2521, 0.1448, 0.9386], ["La", 0.1609, 0.1643, 0.6556], ["O", 0.1607, 0.4413, 0.8241], ["Nb", 0.3096, 0.5791, 0.8045], ["O", 0.1501, 0.5756, 0.7099], ["O", 0.0986, 0.6825, 0.7939], ["O", 0.4961, 0.7502, 0.9074], ["O", 0.8938, 0.7135, 0.6156], ["O", 0.3642, 0.8387, 0.6041], ["La", 0.7679, 0.5302, 0.8546], ["O", 0.3375, 0.6624, 0.9603], ["La", 0.9604, 0.4374, 0.7978], ["O", 0.8689, 0.8434, 0.7674], ["La", 0.3765, 0.9326, 0.8173], ["O", 0.7214, 0.3416, 0.6154], ["O", 0.1746, 0.4343, 0.6626], ["La", 0.6271, 0.7442, 0.7077], ["O", 0.5953, 0.2873, 0.964], ["Nb", 0.2871, 0.5887, 0.6822], ["O", 0.6467, 0.8046, 0.6143], ["O", 0.8306, 0.7607, 0.6917], ["La", 0.8709, 0.034, 0.9278], ["La", 0.6648, 0.6012, 0.7814], ["O", 0.0866, 0.0272, 0.9079], ["O", 0.5351, 0.0864, 0.6683], ["La", 0.9264, 0.3298, 0.6388], ["La", 0.0294, 0.8492, 0.7992], ["O", 0.048, 0.0616, 0.8196], ["O", 0.5369, 0.4816, 0.6173], ["O", 0.0131, 0.9989, 0.9609], ["O", 0.9839, 0.4907, 0.959], ["O", 0.8228, 0.7421, 0.8317], ["O", 0.9448, 0.2868, 0.9108], ["O", 0.3188, 0.2749, 0.8591], ["O", 0.3742, 0.3954, 0.9155], ["O", 0.1879, 0.3183, 0.9617], ["La", 0.1608, 0.474, 0.9313], ["La", 0.0967, 0.3413, 0.731], ["O", 0.287, 0.7636, 0.6669], ["O", 0.4797, 0.1824, 0.8226], ["O", 0.8851, 0.2884, 0.7548], ["O", 0.4845, 0.959, 0.8704], ["Nb", 0.549, 0.8783, 0.7586], ["La", 0.1444, 0.7813, 0.6333], ["O", 0.3534, 0.2076, 0.6826], ["O", 0.2637, 0.0096, 0.7872], ["O", 0.638, 0.477, 0.6775]]}, "definitions": "The barrier for holes is the channel's valence edge less the insulator's, and that for electrons is the insulator's conduction edge less the channel's. By our own rule, the glass's valence edge passes over one filled level for every 20 anions, which in oxides usually puts it 0.2 to 0.7 eV under the highest, and with nitrogen can put it further. Its conduction edge passes over up to as many empty levels that are spread over fewer than ten atoms.", "run_times": ["r²SCAN and HSE06 on the channel's crystal (4 atoms): 11 s on 16 vCPUs (Intel Xeon).", "melt, quench and vibrations of the glass with PET-MAD, 6 runs (94 atoms): 1,575 to 2,378 s each on 4 vCPUs (AMD EPYC).", "r²SCAN relaxation of the glass in the DFT code, 6 runs (94 atoms): 323 to 930 s each on 16 vCPUs (Intel Xeon).", "levels of the glass in the DFT code, once with HSE06 and twice with dielectric-dependent PBE0, 6 runs (94 atoms): 277 to 584 s each on 16 vCPUs (AMD EPYC, Intel Xeon).", "melt and quench of the insulator on the channel with PET-MAD, 10 runs (276 atoms): 1,076 to 1,831 s each on 16 vCPUs (AMD EPYC).", "r²SCAN relaxation of the stack in the DFT code, 10 runs (366 atoms): 473 to 1,380 s each on 16 vCPUs (AMD EPYC, Intel Xeon)."]}